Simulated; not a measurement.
{"reaction": "SiF4(OMe2) → SiF4 + Me2O", "what": "Loss of OMe2 from (dimethyl ether)tetrafluorosilicon as a neutral molecule, in the gas", "ligands": {"OMe2": "dimethyl ether"}, "about": "Each species is calculated as one uncharged molecule in vacuum, in its lowest form found, whatever its form in a real solid, liquid or vapour. Molecules are chosen to fill series, and some have never been made.", "series": ["Loss of OMe2 from MF4(OMe2) as a neutral molecule, in the gas", "Loss of L from SiF4L as a neutral molecule, in the gas"], "method": {"program": "The DFT code, in Gaussian basis sets, with all electrons and scalar relativity (X2C).", "structures": "Shapes, conformers and spins were searched with the learned potential OrbMol-v2. The lowest few of each spin were then relaxed in PBE0-D3(BJ), which also gave the harmonic vibrations. That used x2c-TZVPPall on C and H, and the energies' basis on other atoms.", "energies": "Single points on those structures, each with a search for lower electronic states, in x2c-TZVPPall (quadruple zeta from K on) with added diffuse functions, and with no counterpoise correction. Open shells are unrestricted, and so is a singlet where that lowers it. Each species has the spin that is lowest in ωB97M-V, which is the main method. ωB97M(2) is a double hybrid.", "CCSD(T)": "On restricted Hartree–Fock orbitals, in x2c-TZVPPall, plus MP2's change on going to x2c-QZVPPall with added diffuse functions. Hf to Hg instead have cc-pwCVTZ-PP and cc-pwCVQZ-PP, with core potentials. The valence is correlated, with any shells just under it, and the rest is frozen. It isn't extrapolated to a complete basis.", "thermal_terms": "An ideal gas at 1 bar, of rigid rotors with PBE0-D3(BJ)'s unscaled harmonic vibrations. The entropy of modes under about 100 cm⁻¹ is damped by Grimme's formula. Only one conformer counts, so entropies and free energies of floppy molecules are rough. All the methods share these terms, and the spin–orbit shift.", "charges_and_bond_orders": "Intrinsic charges and spin populations come from the DFT code's own form of intrinsic atomic orbitals, and bond orders are Wiberg–Mayer indices in similar orbitals.", "spin_orbit_coupling": "Only degenerate radicals' first-order lowering is counted, from their PBE0 orbitals, or for a free atom from the DFT code's built-in PBE atom."}, "check_against_measurements": "This reaction counts as unchecked, as the check had too few cases like it. On 25 measured binding enthalpies of neutral ligands (mostly CO on transition metals, and amines and ethers on group 13), ωB97M-V is off by a mean of 13 kJ/mol (12%), and misses the marks that were set beforehand.", "check_of_the_search": "Of 139 random reactions that were searched again, with 2.5 times the effort and other random starts, 0 of 263 species and 2 of 32 saddles came out over 4 kJ/mol lower. The largest fall in a barrier was 41 kJ/mol (13%). The reaction enthalpies moved by a mean of 0.1 kJ/mol (0.04%). That leaves out 1 whose repeat hadn't ended.", "products_less_reactants": {"enthalpy_at_298_K_kJ_per_mol": {"ωB97M-V": 21.6, "PBE0-D3(BJ)": 16.7, "r²SCAN-D4": 21.6, "ωB97M(2)": 19.3, "CCSD(T)": 18.8}, "agreement": "The 5 values agree on its sign. They span 5 kJ/mol, or 23% of ωB97M-V's.", "its_parts_kJ_per_mol": {"ωB97M-V electronic energy": 27.4, "spin–orbit shift": 0.0, "PBE0-D3(BJ) zero-point energy": -4.1, "heating to 298 K": -1.7}, "PBE0-D3(BJ)_entropy_at_298_K_J_per_mol_K": 125, "ωB97M-V_Gibbs_energy_at_1_bar_kJ_per_mol": {"298 K": -16, "500 K": -44, "700 K": -72}, "D3(BJ)_dispersion's_part_of_PBE0's_value_kJ_per_mol": 9.2}, "the_broken_bond_in_PBE0-D3(BJ)": {"ligand": "OMe2", "binds": "not bonded to the centre", "distances_Å": {"Si–O": 2.695}, "bond_order": 0.08, "ligand's_intrinsic_charge_e": 0.05, "ligand's_Bader_charge_e": 0.02, "electronic_energy_to_part_the_unrelaxed_fragments_kJ_per_mol": 31, "their_relaxation_afterwards_kJ_per_mol": {"the rest": -8, "the ligand": 0}}, "ceilings_on_the_rate": {"method": "A rough ceiling, as no path was searched: the equilibrium constant, times the rate at which the two products would rejoin if every collision of hard spheres 5 Å across did so, and at most kT/h. A barrier to rejoining, a change of spin or the need to line up makes the real rate lower, perhaps by powers of ten. It's the forward rate alone, in the high-pressure limit, so a small molecule at a reactor's pressure can be far slower, and a surface far faster. The rates aren't checked against measurements, and an error of 10 kJ/mol changes one 8-fold at 300 °C. The methods share their entropies, whose error can be tenfold too, and isn't in the spread.", "200 °C": "In every method it's at the cap that kT/h sets, 10^13.0 per s, so the energies don't limit it.", "300 °C": "In every method it's at the cap that kT/h sets, 10^13.1 per s, so the energies don't limit it.", "400 °C": "In every method it's at the cap that kT/h sets, 10^13.1 per s, so the energies don't limit it."}, "species": [{"species": "SiF4(OMe2)", "name": "(dimethyl ether)tetrafluorosilicon", "formula": "C2H6F4OSi", "spin": "singlet", "starts_relaxed": {"by the learned potential": 40, "by DFT, until clearly higher": 3}, "in_PBE0-D3(BJ)": {"bonds_to_the_centre": [{"ligand": "F", "count": 4, "distances_Å": {"Si–F": 1.564}, "bond_order": 0.69, "relaxed_force_constant_N_per_m": 602, "ligand's_intrinsic_charge_e": -0.54}, {"ligand": "OMe2", "count": 1, "binds": "not bonded to the centre", "distances_Å": {"Si–O": 2.695}, "bond_order": 0.08, "ligand's_intrinsic_charge_e": 0.05}], "angles_degrees": {"F–Si–F": [106, 113, 114]}, "centre's_charge_e": {"intrinsic": 2.13, "Bader": 3.35}, "dipole_moment_D": 2.59, "highest_filled_level_eV": -8.05, "orbital_gap_eV": 7.74, "zero_point_energy_kJ_per_mol": 246.8, "entropy_at_298_K_J_per_mol_K": 423, "strongest_harmonic_infrared_bands_[cm⁻¹,km/mol]": [[956, 269], [1019, 198], [1028, 184], [1211, 104], [3063, 85]], "atoms_Å": "Si 0.000 0.000 0.000; F 0.957 1.090 0.584; F -0.912 -0.678 1.075; F 0.938 -1.141 -0.538; F -0.805 0.505 -1.245; C -2.973 1.665 0.897; O -1.597 1.952 0.951; C -1.309 3.239 0.462; H -3.544 2.389 1.490; H -3.118 0.669 1.311; H -3.340 1.686 -0.136; H -0.236 3.394 0.557; H -1.837 4.003 1.044; H -1.597 3.335 -0.592"}}, {"species": "SiF4", "name": "silicon tetrafluoride", "formula": "F4Si", "spin": "singlet", "starts_relaxed": {"by the learned potential": 16, "by DFT, until clearly higher": 3}, "in_PBE0-D3(BJ)": {"bonds_to_the_centre": [{"ligand": "F", "count": 4, "distances_Å": {"Si–F": 1.561}, "bond_order": 0.7, "relaxed_force_constant_N_per_m": 631, "ligand's_intrinsic_charge_e": -0.54}], "angles_degrees": {"F–Si–F": [109]}, "centre's_charge_e": {"intrinsic": 2.17, "Bader": 3.35}, "dipole_moment_D": 0.0, "highest_filled_level_eV": -12.8, "orbital_gap_eV": 12.28, "zero_point_energy_kJ_per_mol": 33.0, "entropy_at_298_K_J_per_mol_K": 284, "strongest_harmonic_infrared_bands_[cm⁻¹,km/mol]": [[379, 132], [1026, 688]], "atoms_Å": "Si 0.000 0.000 0.000; F -0.203 -1.107 -1.082; F -1.383 0.619 0.378; F 0.654 -0.628 1.271; F 0.932 1.117 -0.567"}}, {"species": "Me2O", "name": "dimethyl ether", "formula": "C2H6O", "smiles": "COC", "spin": "singlet"}], "notes_on_the_results": {"remarks": ["In the lowest form found, OMe2 is only loosely held, over 1.3 times the sum of the covalent radii from the centre."]}, "run_times": ["search over shapes, conformers and spins, with the learned potential OrbMol-v2, 3 runs (5 to 14 atoms): 13 to 84 s each on 4 vCPUs (AMD EPYC).", "PBE0-D3(BJ) relaxations and vibrations, in the DFT code (14 atoms): 97 s on 8 vCPUs (AMD EPYC).", "single points in four functionals, with PBE0's charges and bond orders, in the DFT code (14 atoms): 72 s on 8 vCPUs (AMD EPYC).", "PBE0-D3(BJ) relaxations and vibrations, in the DFT code, 2 runs (5 to 9 atoms): 11 to 29 s each on 4 vCPUs (AMD EPYC).", "single points in four functionals, with PBE0's charges and bond orders, in the DFT code, 2 runs (5 to 9 atoms): 13 to 22 s each on 4 vCPUs (AMD EPYC).", "CCSD(T) in a triple-zeta basis, and MP2 in a quadruple-zeta one, in the DFT code (14 atoms): 160 s on 16 vCPUs (AMD EPYC).", "CCSD(T) in a triple-zeta basis, and MP2 in a quadruple-zeta one, in the DFT code, 2 runs (5 to 9 atoms): 8 to 9 s each on 8 vCPUs (AMD EPYC).", "PBE0-D3(BJ) single points of the two unrelaxed fragments, in the DFT code (5 atoms): 12 s on 4 vCPUs (AMD EPYC)."]}